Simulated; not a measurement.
{"formula": "Mg2C", "space_group": "Fm-3m", "property": "point defect", "of": {"defect": "Al on C's site"}, "method": {"name": "r²SCAN supercell at one k-point, searched from several starting structures in PBEsol, corrected for its size, and set against HSE06's band edges", "program": "VASP 6.6.1, with our DFT code for the band edges and the permittivity, and pydefect 0.10.1 for the correction", "known_error": "Twenty-four acceptors' levels were 0.26 eV from measured ones on average, and mostly too deep; formation energies were 0.5 eV off for Schottky and Frenkel pairs, nearly all in halides, and a like calculation of neutral oxygen vacancies was 0.8 eV off."}, "notes": ["Aligned by the mean electrostatic potential, HSE06's valence-band top lies 0.40 eV below r²SCAN's, and its conduction-band bottom 0.11 eV below r²SCAN's, whose gap is 1.11 eV with the supercell's settings. Unless it is said below, a deep level stays put while those edges move, so its depth changes by that edge's shift.", "The remaining notes are on the crystal's structure and ground state.", "The gap in r²SCAN is typically 20 to 30% too narrow, by our tests."], "caution": "Some of these results are doubtful; see the notes after them.", "values": {"host_band_gap_eV": 1.4, "stable_charges": [2, 1, 0, -1], "transition_levels": [{"charges": "+2/+1", "above_valence_band_eV": 0.48, "below_conduction_band_eV": 0.92}, {"charges": "+1/0", "above_valence_band_eV": 0.83, "below_conduction_band_eV": 0.57}, {"charges": "0/-1", "above_valence_band_eV": 1.16, "below_conduction_band_eV": 0.24}], "formation_energy_with_fermi_level_at_valence_band_top_eV": {"+3": 3.25, "+2": 3.07, "+1": 3.54, "0": 4.37, "-1": 5.53}, "formation_energy_with_fermi_level_in_mid_gap_eV": 4.24, "growth_for_these_energies": {"favours_the_defect": "most", "chemical_potentials_from_elements_at_0_K_eV": {"Al": -0.47, "C": 0.0}, "in_equilibrium_with": ["the phases into which the crystal would decompose, in its place", "elemental C", "elemental Mg", "solid MgAl₂C₂ from the Materials Project"]}, "unpaired_electrons": {"+2": 3, "+1": 2, "0": 1, "-1": 0}, "capture_of_a_carrier": {"charge_before": -1, "captures": "hole", "zero_phonon_line_eV": 1.16, "relaxation_energy_eV": 0.3, "mean_phonon_energy_meV": 53, "huang_rhys_factor": 5.7, "classical_barrier_to_nonradiative_capture_eV": 0.61, "emission_peak_if_radiative_eV": 0.86, "emission_width_at_300_K_eV": 0.34}}, "structure": {"cell": {"a": 5.422}, "sites": [["Mg", "8c", 0.25, 0.25, 0.25], ["C", "4a", 0, 0, 0]], "relaxed_in": "r²SCAN", "starting_structure": "a calculated one from the Materials Cloud three-dimensional crystals database, as copied in the data set Massive Atomic Diversity"}, "ground_state": {"method": "r²SCAN", "program": "our DFT code", "energy_above_hull_meV_per_atom": 161, "magnetic_order": "none"}, "notes_on_the_results": {"notes": ["Charges from +3 to −1 were calculated, in a supercell of 60 atoms whose images lie 10.1 Å apart. There, at one mean-value k-point, away from Γ, VASP relaxed 16 defect structures with PBEsol, and then, with r²SCAN, the best at each charge that the defect held. A relaxation stops, often at its first step in the second functional, once it is predicted to gain under 4 meV more in the first or 8 meV in the second, and that gain is counted. One that runs out of steps may have up to 50 meV left. The size correction (after Kumagai and Oba) uses a static permittivity of 15.1.", "At a charge of −1, it has 8 Mg at 2.50 Å, where C had 8 Mg at 2.35 Å. At a charge of 0, with one unpaired electron, it has 8 Mg at 2.54 Å, where C had 8 Mg at 2.35 Å. At a charge of +1, with two unpaired electrons, it has 8 Mg at 2.57 Å, where C had 8 Mg at 2.35 Å. At a charge of +2, with three unpaired electrons, it has 8 Mg at 2.60 Å, where C had 8 Mg at 2.35 Å.", "These energies put the crystal 161 meV per atom above its competing phases of other formulas, so it is taken as level with them, which narrows the chemical potentials' range or fixes them.", "At a charge of −1 the defect can capture a hole from the valence-band top, which frees 1.16 eV. The atoms then move, by 0.9 amu^½ Å in mass-weighted distance, and give 0.30 eV to phonons, so the emission peaks at 0.86 eV. Of that relaxation, 0.12 eV is the correction for the cell's size, mostly for the ions' polarisation beyond it. The motion and its forces are only those within the cell. By the forces that set off that motion, the phonons' mean energy is 53 meV, and so the Huang–Rhys factor is 5.7. That makes the band 0.30 eV wide at half its height in the cold, and 0.34 eV at 300 K. The two states' parabolas cross 0.61 eV up, which is the classical barrier to capture without light. Any error in HSE06's gap passes into these energies. Stiff modes rule the phonons' mean energy, so the Huang–Rhys factor is a lower bound. In our tests in GaN, this method's emission peaks were 0.15 to 0.9 eV too low.", "No growth is in equilibrium with so unstable a crystal. Its own atoms' chemical potentials are on average 0.16 eV higher than those that are used, and one element's may be many times that, which would shift the formation energies, but not the levels.", "The size correction reaches 1.6 eV, so the energy at a charge of +3 is less sure. Each charge's spin was chosen at a k-point that splits degenerate levels, and in PBEsol unless another came close there, so a higher one may be the true one. Only the nearest neighbours are listed, so longer bonds may be left out."]}, "run_times": {"this_property": ["Our DFT code, r²SCAN single point (3 atoms, 6×6×6 k-mesh): 4 s on 4 vCPUs (AMD EPYC).", "Our DFT code, HSE06 single point with band energies, 2 runs (3 atoms, 7×7×7 k-mesh): 7 s (bands at 1 k-point) and 10 s (bands at 3 k-points) on 16 vCPUs (AMD EPYC).", "Our DFT code, r²SCAN single point with band energies (3 atoms, 432 k-points, bands at 4 k-points): 4 s on 4 vCPUs (AMD EPYC).", "Our DFT code, r²SCAN DFPT Γ-point phonons, permittivity and Born charges with their ground state (3 atoms, 7×7×7 k-mesh, further k-points of its own for the field's response): 9 s on 4 vCPUs (AMD EPYC).", "pydefect, finite-size charge corrections, 19 runs: 2 to 3 s each on 4 vCPUs, summing to 43 s.", "Its runs, timed or not, include those on the perfect crystal, and any on an element, but not those behind its hull of competing phases."]}}